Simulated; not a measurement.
{"formula": "V4C3", "space_group": "R-3m", "property": "optical response and colour of a metal", "method": {"name": "r²SCAN", "program": "dft", "known_error": "In our tests on 21 metals, its reflectance near 633 nm missed the measured one by 4 percentage points in the median, but by 19 to 28 in copper, TiN and AuAl₂, and in an earlier test by 38 in VN."}, "notes": ["The spectrum is that of independent particles, without local fields or spin–orbit coupling. The free electrons' damping isn't calculated, but taken as 0.1 eV. The transitions between bands are smeared by 0.1 eV, and their lifetimes, which would smooth peaks and dips, are left out.", "A reflectance is a flat surface's at normal incidence, and the colour is that of its mirror reflection in daylight. They and ε are means over polarisations. The film is free-standing and has that mean ε, and the sunlight is AM1.5G. The sphere is far smaller than the wavelength, and a value for a range is a mean over photon energy.", "The lowest plasmon is taken as the first energy at which ε₁ rises through zero with an ε₂ under 2, or under 5 if that zero is sharp. The strongest peak of energy loss can lie far higher. Over 8 eV ε₁ often grazes zero, so the plasmon can be many eV wide, and another zero could have counted. Its energy hasn't been tested against measurement."], "values": {"unscreened_plasma_energy_of_free_electrons_eV": 3.22, "least_unscreened_plasma_energy_over_polarisations_eV": 2.39, "polarisation_of_plasmon_and_onset": "across c", "lowest_plasmon_eV": 12.75, "interband_onset_eV": null, "reflectance_percent": {"450 nm": 49, "550 nm": 57, "633 nm": 59, "650 nm": 59}, "permittivity_at_633_nm": {"ε1": 0.0, "ε2": 28}, "interband_ε2": {"0.5 eV": 76, "0.75 eV": 49, "1 eV": 38, "1.25 eV": 50, "1.5 eV": 36, "2 eV": 28, "3 eV": 18, "5 eV": 9.6}, "plasmonic_quality_−ε1/ε2_at_633_nm": 0.0, "colour_CIELAB": {"L*": 80, "a*": 0, "b*": 6, "C*": 6}, "sunlight_absorbed_by_an_opaque_piece_percent": 40, "daylight_through_a_10_nm_film_percent": 19, "width_of_hyperbolic_range_eV": 0.0, "absorption_of_a_small_sphere_in_water_um2_per_um3": {"400 to 700 nm": 13, "700 to 1350 nm": 3.7}, "mean_interband_ε2_from_800_to_2500_nm": 48}, "structure": {"cell": {"a": 2.908, "c": 27.858}, "sites": [["V", "6c", 0, 0, 0.1264], ["V", "6c", 0, 0, 0.2892], ["C", "3a", 0, 0, 0], ["C", "6c", 0, 0, 0.4214]], "relaxed_in": "r²SCAN", "starting_structure": "a calculated one from the Open Quantum Materials Database"}, "ground_state": {"method": "r²SCAN", "program": "dft", "energy_above_hull_meV_per_atom": 60, "magnetic_order": "none"}, "notes_on_the_results": {"notes": ["The free electrons' plasma energy is 3.22 eV (3.6 across c and 2.4 along c). The plasmon is given for light polarised across c, where the crystal conducts best. That polarisation's ε₁ first rises through zero at 0.48 eV, but with an ε₂ of 88 that is too damped to count as a plasmon. The lowest zero that is sharp, or has little loss, is the plasmon at 12.75 eV.", "Up to 8 eV, the mean ε₂ of the transitions between bands has a local peak of 12 at 5.5 eV. For light polarised across c, the ε₂ of the transitions between bands is already over 1 at 0.3 eV, the lowest energy that is looked at, so no onset is given. A clear window, in which it stays under 1 just above the plasmon, is looked for only where the plasmon lies under 5 eV.", "At 633 nm, by axis, ε is −0.78 + 30i across c and 1.6 + 25i along c. Depending on the polarisation, it reflects 61% across c and 56% along c, a contrast of 5 points.", "The absorption of a small sphere of it in water has no strong, clear peak between 0.5 and 5 eV, but rises to 50 μm² per μm³ by 5 eV. The sphere's plasmon needs ε₁ near −3.5 and a small ε₂.", "From 1.93 eV to 2.74 eV, ε₁ is negative for one polarisation and positive for another, and that is the widest of several such stretches. But to count as hyperbolic it has to be larger in size than ε₂ in both, and no such range is 0.05 eV wide. Within that stretch it comes nearest at 2.61 eV, where ε is −2.4 + 17i across c and 2.9 + 20i along c."]}, "run_times": {"this_property": ["r²SCAN single point with independent-particle optics (7 atoms, 1,024 k-points, 44 empty bands): 8.7 min on 4 vCPUs (AMD EPYC)."]}}